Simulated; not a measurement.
{"fragment": "CH2CH", "formula": "C2H3", "face": "CsCl-type RuSi(110)", "about": "Part of a network of reactions for the thermal atomic layer deposition of RuSi on itself. The slab was cut from the crystal at rev-vdW-DF2's lattice (a = 2.931 Å), and is 6.3 Å thick, with its lowest 50% of atoms held and Ru and Si outermost. In rev-vdW-DF2 it had the lowest surface energy of 8 endings of 5 low-index faces that aren't polar, each in its smallest cell, at chemical potentials midway between those of the film's equilibria with its two neighbouring solids. In rev-vdW-DF2's tests of this slab with Cl, CO and an adatom, a finer k-mesh than the energies' moved an energy of adsorption by up to 0.03 eV (1.5%), a wider cell (where the site was the same) by 0.02 eV (1.1%), and more held layers by 0.04 eV (2.2%), where the percentages are of those energies' mean size. The film is taken to be this form of the crystal, though it may grow in another, or be amorphous.", "method": "Plane-wave PAW DFT. rev-vdW-DF2 made the structures and vibrations, from starts that learned potentials proposed, and r²SCAN+rVV10, optB88-vdW and RPBE are single points on those structures. optB88-vdW is close kin to rev-vdW-DF2, so their agreement shows little, and RPBE has no dispersion, so it binds large fragments too weakly. A star marks what is adsorbed. Each fragment is alone in its cell on a clean face, where a film that grows is crowded and rough. Energies are electronic, with no zero-point energy unless they say so. The slab is Ru32Si32, with its lowest 32 atoms held, in a cell of 0.97 nm² by 22.5 Å, with a dipole correction. Its k-mesh is 2×2 shifted for structures and 3×3 for energies, which are extrapolated from a Gaussian smearing of 0.2 eV. Each energy had a search for lower electronic states. rev-vdW-DF2's also tested for a magnet, and the other methods have spin only where it found one. Free molecules and solids were relaxed in rev-vdW-DF2 too, in cells and meshes of their own, and each method has one cutoff for them and the slab. Atoms count as bonded within 1.22 times the sum of their covalent radii plus 0.1 Å, and hollows of different stacking aren't told apart. Wavenumbers are with the slab held still, so by the reduced mass the stretch of a bond to one of its atoms is too low, by up to about half where that atom is much the lighter.", "search": "The learned potential PET-MAD relaxed 40 starts, which were made by docking it at random sites. It then tried 16 changes to the lowest. Another learned potential relaxed 96 more starts. DFT relaxed 3 of the proposed structures.", "known_errors": ["Against 9 binding energies of H, O and small molecules on Ru, Rh and Ir, derived from measurements, the mean absolute error was 0.33 eV (29% of the mean size) in rev-vdW-DF2, 0.49 (43%) in r²SCAN+rVV10, 0.33 (29%) in optB88-vdW and 0.29 (25%) in RPBE. In rev-vdW-DF2, all of them were too strong. RPBE's error is mostly that of NH₃ and two alkanes, which it binds too weakly or not at all. In rev-vdW-DF2, 7 differences between them of over 0.2 eV (0.61 on average) were 25% off, and 100% had the right sign. So rev-vdW-DF2 missed our pass mark (0.2 eV and 25%, with differences under 50% off and 85% right in sign). Trends between faces are barely tested. No measured case had a halogen, a precursor or a large ligand, or was on Mo or a compound.", "A random 75 early fragments were searched again, about three times as hard and from another seed. In rev-vdW-DF2 that found a state over 0.1 eV lower (3% of a mean formation energy) in 6 of them, by at most 0.8 eV. The larger ones among them had had about 50 to 65 starts on PET-MAD, where later ones have 112."], "formation_energy_eV": {"reaction": "2 CH4(g) → CH2CH* + 2.5 H2(g)", "rev-vdW-DF2": 1.9, "r²SCAN+rVV10": 2.04, "optB88-vdW": 1.97, "RPBE": 2.8, "range": "0.90 eV, 41% of their mean size (0.14 eV without RPBE)", "signs": "agree"}, "in_rev-vdW-DF2": {"bonded": "C to 2 Ru and 1 Si; H to 1 Ru; C to 1 Ru", "bonds_to_the_slab_Å": {"C1–Si(s)": [1.86], "C1–Ru(s)": [2.22, 2.31], "H2–Ru(s)": [1.92], "C3–Ru(s)": [2.23]}, "own_bonds_Å": {"C1–H2": 1.16, "C1–C3": 1.42, "C3–H4": 1.09, "C3–H5": 1.09}, "bader_charge_e": -0.93, "bader_charges_e": {"C1": -0.91, "H2": 0.01, "C3": -0.11, "H4": 0.04, "H5": 0.04}, "work_function_eV": {"clean": 5.14, "with_it": 4.75}, "d_band_centre_of_the_bonded_atoms_when_clean_eV": -1.33, "largest_move_of_a_slab_atom_Å": 0.3, "wavenumbers_cm-1": "166 249 343 434 534 719 802 902 1007 1227 1284 1435 2284 3013 3092", "poses_and_their_eV_above_it_on_the_structures_mesh": [["C to 2 Ru and 1 Si; H to 1 Ru; C to 1 Ru", 0.0], ["C to 1 Ru and 1 Si; C to 1 Ru", 0.38], ["C to 2 Ru and 1 Si; C to 1 Ru", 0.39]], "structure_Å": "C1 0.00 0.00 1.28; H2 -0.21 -1.09 1.63; C3 1.01 0.63 2.06; H4 1.61 0.01 2.73; H5 0.87 1.66 2.39; Si(s) -1.17 0.80 0.08; Ru(s) 1.68 0.54 -0.07; Ru(s) 0.05 -1.84 -0.11"}, "run_times": ["a search for a fragment's poses with the learned potential PET-MAD (69 atoms): 147 s on 16 vCPUs (AMD EPYC).", "relaxations with a learned potential, and not DFT (69 atoms): 14 s on one shared H100.", "rev-vdW-DF2 relaxation of a slab, 4 runs (64 to 69 atoms): 22 to 64 s each on 16 vCPUs (AMD EPYC).", "rev-vdW-DF2 single point on a slab, with a search for lower electronic states, 3 runs (64 to 69 atoms): 13 to 175 s each on 16 vCPUs (AMD EPYC).", "r²SCAN+rVV10 single point on a slab, with a search for lower electronic states, 2 runs (64 to 69 atoms): 57 to 119 s each on 16 vCPUs (AMD EPYC).", "optB88-vdW single point on a slab, with a search for lower electronic states, 2 runs (64 to 69 atoms): 25 to 42 s each on 16 vCPUs (AMD EPYC).", "RPBE single point on a slab, with a search for lower electronic states, 2 runs (64 to 69 atoms): 15 to 36 s each on 16 vCPUs (AMD EPYC).", "rev-vdW-DF2 force constants of an adsorbate by finite differences in the DFT code (69 atoms): 376 s on 16 vCPUs (AMD EPYC)."]}